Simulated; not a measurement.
{"formula": "Ca2Cu2SbAs", "space_group": "P-6m2", "property": "relaxed structure and formation energy", "method": {"name": "r²SCAN", "program": "dft", "known_error": "On compounds other than oxides and halides in our tests, it missed measured formation enthalpies by 0.06 eV per atom and volumes by 1.6% on average. Its competing phases and elements may have used any of our builds. Put on one zero, their energies agreed within 0.13 meV per atom in nine of ten, but about one magnetic run in fifty ended in another state."}, "notes": ["A learned potential took the relaxation's first steps, and DFT finished it. No distortion of lower symmetry was looked for, except any that an order of spins or orbitals brings, so the crystal may be unstable against one.", "The hull is built from a list of measured and predicted phases of these elements, in the same method. Most of those were relaxed by a learned potential and then loosely by DFT, which in a few left the potential's cell as it was.", "In our tests the cohesive energies of 22 transition metals missed by 0.4 eV per atom on average, and a compound carries its elements' errors in proportion.", "A label such as Cu1 counts that element's sites, in the structure's order.", "Our list of phases has no other structure of this formula, so none was compared."], "caution": "Some of these results are doubtful; see the notes after them.", "structure": {"cell": {"a": 4.305, "c": 8.094}, "sites": [["Ca", "2g", 0, 0, 0.24], ["Cu", "1c", "1/3", "2/3", 0], ["Cu", "1f", "2/3", "1/3", 0.5], ["Sb", "1d", "1/3", "2/3", 0.5], ["As", "1e", "2/3", "1/3", 0]], "relaxed_in": "r²SCAN", "before_relaxation": {"source": "a calculated one from the Open Quantum Materials Database", "space_group": "P-6m2", "cell": {"a": 4.332, "c": 8.033}, "sites": [["Ca", "2g", 0, 0, 0.2403], ["Cu", "1c", "1/3", "2/3", 0], ["Cu", "1f", "2/3", "1/3", 0.5], ["Sb", "1d", "1/3", "2/3", 0.5], ["As", "1e", "2/3", "1/3", 0]]}}, "values": {"formation_energy_eV_per_atom": -0.842, "energy_above_hull_meV_per_atom": 26, "cohesive_energy_eV_per_atom": 3.74, "band_gap_eV": 0.0, "states_at_fermi_level_per_eV_per_atom": 0.03, "unenhanced_sommerfeld_coefficient_mJ_per_K2_per_mol_of_atoms": 0.07, "density_g_per_cm3": 5.16, "volume_Å3_per_atom": 21.65, "magnetic_order": "none", "formation_energy_with_spin_orbit_eV_per_atom": -0.842, "band_gap_with_spin_orbit_eV": 0.0, "states_at_fermi_level_with_spin_orbit_per_eV_per_atom": null, "dimensions_of_bonding": 3, "is_polar": false, "nearest_neighbours_Å": {"Cu–As": 2.49, "Cu–Sb": 2.49, "Ca–As": 3.15}, "neighbours": {"Ca": "3 As at 3.15 Å, 6 Cu (3 at 3.15 and 3 at 3.26 Å) and 3 Sb at 3.26 Å", "Cu1": "3 As at 2.49 Å and 6 Ca at 3.15 Å [CuAs₃ trigonal plane]", "Cu2": "3 Sb at 2.49 Å [trigonal plane]", "Sb": "3 Cu at 2.49 Å and 6 Ca at 3.26 Å", "As": "3 Cu at 2.49 Å and 6 Ca at 3.15 Å"}, "shortest_distances_of_other_pairs_Å": {"Ca–Ca": 3.88}, "lowest_mixture_of_other_formulas": [{"formula": "CaCuAs", "space_group": "P6_3/mmc", "share_of_atoms": 0.5, "formation_energy_eV_per_atom": -0.946, "structure_is_from": "the Materials Project"}, {"formula": "CaCuSb", "space_group": "P6_3/mmc", "share_of_atoms": 0.5, "formation_energy_eV_per_atom": -0.791, "structure_is_from": "the Materials Project"}], "energy_above_that_mixture_meV_per_atom": 26}, "notes_on_the_results": {"notes": ["The values with spin–orbit coupling rest on a further run, with no atom moved. All the others leave it out. The states vary steeply with energy near the Fermi level, so their average can be far from the density at that level itself.", "The states at the Fermi level are averaged over about 0.1 eV. Its bands overlap so little that this average may be what gives it most of them, so they and the Sommerfeld coefficient are only rough.", "Through its 3 As, Ca shares a face with 1 Ca, edges with 3 Cu, and corners with 12 Ca (Ca–As–Ca 86 to 134°) and 3 Cu. Through its 3 As, Cu1 shares edges with 6 Ca, and corners with 6 Ca and 6 Cu (Cu–As–Cu 120°). That count leaves out Sb.", "The formation energy is relative to fcc Ca, fcc Cu, rhombohedral Sb and black As (not its usual form).", "No lower state came from starting with parallel spins.", "Any gap is under 0.05 eV, as the valence and conduction bands touch or nearly do.", "With spin–orbit coupling it has no gap, as the valence and conduction bands overlap by at least 0.12 eV. Without it there is none, as they touch.", "Its bands, in r²SCAN, touch or overlap only slightly, and that functional can close a real gap."]}, "run_times": {"relaxation_and_ground_state": ["The learned potential PET-MAD, first guess at the structure, which DFT may not use (6 atoms): 14 s on 4 vCPUs (AMD EPYC).", "r²SCAN single point, 5 runs (6 atoms): from 11 s (320 k-points, light settings) to 21 s (864 k-points) on 4 vCPUs (Intel Xeon), summing to 77 s.", "r²SCAN relaxation (6 atoms, 405 k-points, 5 steps): 24 s on 4 vCPUs (Intel Xeon).", "r²SCAN single point with band energies, 2 runs (6 atoms, 405 k-points): 8 s (bands at 12 k-points) and 42 s (bands at 147 k-points) on 4 vCPUs (Intel Xeon).", "r²SCAN single point with band energies (6 atoms, 405 k-points, bands at 442 k-points): 10 s on 16 vCPUs (AMD EPYC).", "r²SCAN single point with density of states (6 atoms, 196 k-points, 1,568-point k-mesh for the density of states): 35 s on 4 vCPUs (Intel Xeon).", "r²SCAN+SOC single point with density of states (6 atoms, 196 k-points, 1,568-point k-mesh for the density of states): 20 s on 16 vCPUs (AMD EPYC).", "r²SCAN+SOC single point with band energies (6 atoms, 196 k-points, bands at 10 k-points): 35 s on 4 vCPUs (Intel Xeon).", "Together these used 24 vCPU-minutes."]}}